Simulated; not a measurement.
{"formula": "Ti2Pt3Cu3", "space_group": "R32", "property": "electric field gradients and quadrupole couplings", "method": {"name": "r²SCAN", "program": "dft", "known_error": "These runs use's own PAW data, which differ from the ground state's."}, "notes": ["The gradients are for atoms at rest. Vzz is the tensor's principal value of largest size. A coupling is the size of eQVzz/h, for the isotope's tabulated quadrupole moment Q (Stone, IAEA, INDC(NDS)-0833, 2021).", "Spin–orbit coupling is left out, which can move the gradients at and beside Pt. In our tests it moved some heavy elements' by next to nothing, and Bi's in Bi₂Se₃ by over half.", "We haven't compared a gradient at Pt with measurement, so the known error doesn't cover it."], "caution": "Some of these results are doubtful; see the notes after them.", "structure": {"cell": {"a": 7.033, "c": 8.006}, "sites": [["Ti", "6c", 0, 0, 0.2383], ["Pt", "9d", 0.7113, 0, 0], ["Cu", "9e", 0.2728, 0, 0.5]], "relaxed_in": "r²SCAN", "starting_structure": "a calculated one from the Alexandria database"}, "values": {"sites": {"Ti": {"Vzz_1e21_V_per_m2": 3.46, "asymmetry": 0.0, "isotope": "49Ti", "quadrupole_coupling_size_MHz": 20.6, "highest_NQR_line_MHz": 4.42}, "Pt": {"Vzz_1e21_V_per_m2": -21.8, "asymmetry": 0.4, "Vzz_axis": "at 42° to its shortest bond (to Cu)"}, "Cu": {"Vzz_1e21_V_per_m2": -4.34, "asymmetry": 0.65, "isotope": "63Cu", "quadrupole_coupling_size_MHz": 23.1, "highest_NQR_line_MHz": 12.3}}}, "ground_state": {"method": "r²SCAN", "program": "dft", "energy_above_hull_meV_per_atom": 67, "magnetic_order": "none"}, "notes_on_the_results": {"notes": ["By Löwdin's projections in the DFT code, Pt's d orbitals hold 9.02 electrons, and dxy + dx²−y² − (dxz + dyz)/2 − dz² is +0.02, with z along the axis of Vzz. These counts move charge from anions to cations, so they compare only between sites with like neighbours, and to about 0.03 electron. A positive imbalance makes Vzz more positive, but uneven p orbitals, which aren't counted, often outweigh it.", "The gradient at Pt is what is left of large parts that cancel.", "At Ti and Cu, a coarser mesh of k-points may change the gradient by up to a quarter, or by 0.04 × 10²¹ V/m² where it is small."]}, "run_times": {"this_property": ["r²SCAN single point with electric field gradients (8 atoms, 3,456 k-points): 4.0 min on 4 vCPUs (Intel Xeon).", "r²SCAN single point with electric field gradients on a coarser k-mesh as a check (8 atoms, 2,048 k-points): 2.4 min on 4 vCPUs (Intel Xeon).", "r²SCAN single point (8 atoms, 864 k-points): 40 s on 4 vCPUs (AMD EPYC).", "Together these used 28 vCPU-minutes."]}}